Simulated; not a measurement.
{"formula": "IrAuSn2", "space_group": "P-3m1", "property": "Mössbauer parameters", "of": {"nucleus": "193Ir"}, "method": {"name": "r²SCAN", "program": "dft", "known_error": "These runs use's own PAW data, which differ from the ground state's."}, "notes": ["Spin–orbit coupling is left out, which can move the gradients at and beside Ir, Au and Sn. In our tests it moved some heavy elements' by next to nothing, and Bi's in Bi₂Se₃ by over half."], "structure": {"cell": {"a": 4.194, "c": 5.506}, "sites": [["Ir", "1a", 0, 0, 0], ["Au", "1b", 0, 0, 0.5], ["Sn", "2d", "1/3", "2/3", 0.2186]], "relaxed_in": "r²SCAN", "starting_structure": "a calculated one from the Open Quantum Materials Database"}, "values": {"sites": {"Ir": {"isomer_shift_mm_per_s": -0.2, "quadrupole_splitting_mm_per_s": -1.45, "Vzz_1e21_V_per_m2": -9.39, "asymmetry": 0, "Vzz_axis": "along c (towards a neighbouring Au)"}}}, "ground_state": {"method": "r²SCAN", "program": "dft", "energy_above_hull_meV_per_atom": 4, "magnetic_order": "none"}, "notes_on_the_results": {"notes": ["The parameters are for atoms at rest. Velocities are for the γ ray of 73 keV. The splitting has the sign of eQVzz, for the ground level's tabulated quadrupole moment Q of +751 mb (Stone, IAEA, INDC(NDS)-0833, 2021).", "By Löwdin's projections in the DFT code, Ir's d orbitals hold 8.26 electrons, and dxy + dx²−y² − (dxz + dyz)/2 − dz² is +0.13, with z along the axis of Vzz. These counts move charge from anions to cations, so they compare only between sites with like neighbours, and to about 0.03 electron. A positive imbalance makes Vzz more positive, but uneven p orbitals, which aren't counted, often outweigh it.", "The isomer shift is against Ir metal, from the density at the nucleus by a straight line that is fitted to the measured shifts of 7 sites. So few sites make the known error itself unsure, and five of them are complex ions, which we calculated in salts of our own choice."]}, "run_times": {"this_property": ["r²SCAN single point with electric field gradients (4 atoms, 13,122 k-points): 2.2 min on 4 vCPUs (Intel Xeon).", "r²SCAN single point with electric field gradients on a coarser k-mesh as a check (4 atoms, 6,000 k-points): 2.0 min on 4 vCPUs (Intel Xeon).", "r²SCAN single point (4 atoms, 2,916 k-points): 30 s on 4 vCPUs (AMD EPYC).", "Together these used 19 vCPU-minutes."]}}